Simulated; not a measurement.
{"material": "amorphous SiO₂/largely crystalline HfO₂ with an oxide layer of 75% Sn and 25% Nb", "family": "dipole layers between amorphous silica and largely crystalline hafnia", "design": {"dopant": "Sn", "codopant": "Nb", "share": 25}, "added_cations_1e14_per_cm2": {"Nb": 1.81, "Sn": 5.44}, "method": "Learned potentials made this structure. NEP89 quenched the two films, and PET-MAD relaxed them, and then, with every mass set to 25 u, melted the middle of the stack at 5000 K, held it at 3200 K for 4.5 ps, cooled it to 1400 K in 9 ps and then to 100 K, and relaxed it. r²SCAN at 500 eV (PAW, Γ point, dipole correction) then relaxed it for up to 12 steps, towards 0.12 eV/Å. Atoms tagged 0 stayed where the potentials put them, and those tagged 2 moved as one body. The undoped stacks' and crystalline oxides' values were calculated beforehand in the DFT code, with the same PAW files. A threshold shift is the vacuum step of a blank, which is the same stack with a layer of HfO₂, less this stack's.", "check_against_measurements": "This method missed its check: for six elements, differences between mean shifts were 0.32 V off, where 0.25 was allowed and predicting no change gives 0.44. That supports a large change's direction, and not its size. The other quantities are unchecked. No measured shift was compared for Nb. No measured shift was compared for Sn.", "limits": "There is no silicon channel, gate metal or fixed charge, and the layer was put at the interface by hand. The potentials have no explicit long-range electrostatics. PET-MAD's energies favour large dipoles more than r²SCAN's do, so it probably exaggerates differences between layers. The slab's free faces can set its gap. The melt's height is fixed by an assumed volume for each oxide, which the added thickness mostly repeats.", "note": "This is one small glass. Its step scatters from glass to glass by 0.6 to 1.2 V, depending on the layer, so only the mean of many is a prediction. A state's shares are as the DFT code divides it among the atoms, and another division would give other shares.", "zero_of_the_shifts": "The blank only adds HfO₂ to HfO₂, which should shift nothing, yet its vacuum step lies 0.26 ± 0.05 V from that of the stack with no layer, for an unknown cause. So the zero of these shifts is unsure by about that much, and those from the blank were mostly more negative than the measured ones. This layer's mean shift is negative from the blank and positive from the stack with no layer, so the calculation doesn't show which way it moves a threshold.", "threshold_shift_of_all_cells_V": {"mean": -0.129, "standard_error": 0.076, "cells": 112, "mean_from_the_stack_with_no_layer": 0.129}, "r2SCAN": {"vacuum_step_hafnia_less_silica_eV": -1.194, "slab_gap_eV": 2.352, "highest_filled_state_shares": {"Si": 0.0, "O": 0.57, "Hf": 0.04, "Nb": 0.0, "Sn": 0.39}, "lowest_empty_state_shares": {"Si": 0.01, "O": 0.32, "Hf": 0.02, "Nb": 0.64, "Sn": 0.01}, "threshold_shift_V": -0.073, "largest_force_left_eV_per_angstrom": 0.052, "dopants": {"Nb": {"effective_coordination_number": 4.41, "oxygen_bond_angstrom": 1.882, "share_of_its_oxygens_on_Si": 0.38, "share_of_its_oxygens_on_Hf": 0.38}, "Sn": {"effective_coordination_number": 4.75, "oxygen_bond_angstrom": 2.065, "share_of_its_oxygens_on_Si": 0.41, "share_of_its_oxygens_on_Hf": 0.59}}, "Si_O_Si_bridges": 40, "oxygens_on_one_Si": 16, "O_O_bonds": 1}, "structure_from_the_learned_potentials": {"cell_angstrom": [10.5, 10.5, 29.0], "elements": "Si O Si O O O O O O Si O O Si O O O Si O O O Si O O O Si O O O O O Si O Si Si Si Si Si Si O O O O O Si Si O O O Si O O Si O Si Si O O Si O Si O O O O Si O O O O O Si O O O O Hf O O O O Hf O O Hf O Hf Hf O O O O O Hf O Hf O Hf O Hf Hf Hf O Hf O Hf O Hf O Hf O O Hf O O Hf O Hf O O O O O O Hf Hf Hf Hf O O O O Hf O O O O O O O O O Hf O O Nb Sn O O Sn O Sn Sn O Nb O O O O O O O O O Sn O Sn O O O", "tags": "1101011001111011100000001111101011110001110010010010100110011011100100011222211212221212111121121112121222112221121122111211122112222222111122121111111111111111111111111", "positions_angstrom": [[2.438, 5.655, 11.132], [0.046, 3.835, 13.248], [9.562, 9.841, 6.341], [10.488, 6.402, 11.057], [8.583, 8.67, 5.733], [2.816, 4.432, 12.16], [2.142, 1.585, 11.958], [3.155, 3.699, 7.896], [9.185, 4.072, 5.636], [6.611, 6.258, 13.59], [2.246, 0.181, 9.779], [1.323, 8.258, 9.551], [7.661, 7.71, 9.559], [2.905, 9.26, 7.629], [3.949, 8.699, 9.953], [6.86, 1.684, 10.375], [2.594, 9.214, 9.221], [1.441, 1.63, 7.332], [7.373, 2.01, 5.816], [2.531, 6.176, 7.346], [7.741, 3.559, 6.267], [5.068, 5.57, 7.626], [2.299, 7.861, 5.405], [6.284, 1.317, 8.087], [10.111, 0.473, 13.966], [1.56, 2.733, 9.652], [9.144, 8.314, 9.786], [4.105, 2.016, 10.176], [9.631, 1.47, 12.775], [8.574, 0.166, 7.358], [5.133, 8.988, 11.008], [7.752, 3.458, 7.923], [4.537, 8.166, 13.996], [6.822, 2.626, 9.008], [5.386, 1.553, 11.055], [9.202, 3.087, 12.777], [7.122, 0.737, 6.831], [2.515, 6.272, 5.728], [0.587, 4.054, 7.352], [0.124, 8.854, 11.882], [7.992, 3.106, 13.909], [3.428, 5.564, 9.803], [2.121, 0.061, 5.428], [1.067, 1.28, 5.763], [7.312, 4.802, 10.93], [4.037, 5.784, 5.252], [10.129, 0.573, 5.428], [2.444, 7.004, 12.035], [3.575, 5.255, 8.18], [0.416, 9.106, 6.853], [7.681, 6.164, 10.136], [7.108, 8.424, 6.432], [8.545, 3.813, 11.457], [5.492, 5.781, 6.065], [1.964, 9.177, 6.303], [6.529, 8.487, 10.409], [4.841, 8.309, 12.432], [1.657, 3.068, 8.068], [7.347, 8.009, 7.991], [2.515, 1.637, 10.397], [6.354, 3.972, 9.899], [6.373, 9.893, 6.272], [5.108, 6.619, 14.168], [7.295, 5.893, 15.088], [0.048, 7.985, 10.512], [0.985, 2.749, 5.054], [1.237, 5.369, 5.18], [0.946, 5.515, 10.39], [6.233, 7.219, 5.799], [6.572, 4.59, 5.739], [0.334, 4.105, 5.751], [9.334, 9.244, 18.385], [0.088, 7.249, 14.474], [2.333, 8.177, 22.126], [0.57, 3.243, 23.941], [4.082, 7.063, 22.412], [5.828, 5.657, 21.927], [0.582, 1.491, 20.257], [7.4, 0.799, 16.875], [7.586, 0.436, 23.878], [5.76, 0.038, 19.846], [4.078, 3.247, 23.939], [0.577, 0.434, 23.884], [4.076, 1.812, 22.414], [9.349, 3.779, 18.181], [0.582, 7.06, 22.419], [9.346, 5.354, 19.776], [7.574, 3.246, 23.937], [3.87, 1.533, 20.199], [7.609, 6.747, 20.263], [1.876, 1.236, 17.931], [9.393, 6.739, 18.299], [9.325, 4.396, 23.514], [9.45, 1.294, 18.221], [7.647, 2.554, 18.435], [2.321, 0.4, 21.929], [9.356, 0.085, 19.918], [6.549, 5.147, 12.4], [1.89, 0.44, 15.893], [2.324, 4.395, 23.514], [3.958, 7.892, 18.419], [5.826, 2.928, 22.119], [0.631, 8.048, 18.567], [4.075, 5.687, 23.88], [0.572, 1.81, 22.412], [4.088, 8.495, 23.941], [7.691, 7.974, 18.52], [0.55, 6.771, 20.278], [5.827, 4.397, 23.508], [7.582, 8.496, 23.939], [5.833, 8.18, 22.117], [5.936, 5.376, 19.822], [3.016, 8.514, 14.397], [9.325, 5.656, 21.933], [2.314, 5.357, 19.833], [5.76, 4.002, 17.826], [9.335, 9.648, 23.51], [9.336, 8.178, 22.125], [6.356, 6.476, 18.113], [3.885, 0.211, 16.433], [7.533, 4.148, 19.819], [0.587, 8.493, 23.946], [2.172, 6.666, 18.346], [9.221, 10.332, 16.6], [2.326, 0.08, 19.788], [7.578, 1.812, 22.408], [5.835, 9.645, 23.509], [4.194, 4.297, 20.009], [4.117, 9.481, 20.023], [5.83, 0.403, 21.927], [7.573, 5.688, 23.886], [7.582, 7.063, 22.413], [4.079, 0.436, 23.882], [2.323, 2.924, 22.129], [9.331, 0.403, 21.922], [2.318, 5.652, 21.931], [7.484, 9.458, 19.971], [0.613, 9.453, 20.073], [7.555, 7.492, 13.139], [8.035, 8.508, 16.408], [0.576, 5.685, 23.891], [2.334, 9.646, 23.514], [7.63, 1.507, 20.145], [9.324, 2.93, 22.121], [6.13, 2.857, 14.039], [4.121, 2.838, 18.623], [5.604, 1.472, 18.328], [5.767, 9.194, 17.989], [8.748, 7.828, 14.666], [0.583, 4.254, 19.998], [0.579, 2.725, 18.599], [1.378, 8.187, 13.268], [5.535, 9.076, 14.963], [5.678, 10.387, 16.314], [2.378, 3.786, 18.272], [10.296, 1.238, 15.45], [5.341, 2.477, 12.411], [0.58, 9.473, 16.597], [5.204, 4.073, 15.068], [4.184, 6.778, 20.11], [4.248, 6.883, 16.723], [5.189, 0.03, 11.462], [2.41, 9.141, 18.299], [5.649, 5.586, 16.359], [1.07, 10.226, 13.946], [1.872, 3.066, 13.192], [5.857, 1.308, 14.918], [2.329, 2.134, 14.86], [8.957, 9.899, 14.444]]}, "structure_after_r2SCAN": {"cell_angstrom": [10.5, 10.5, 29.0], "elements": "Si O Si O O O O O O Si O O Si O O O Si O O O Si O O O Si O O O O O Si O Si Si Si Si Si Si O O O O O Si Si O O O Si O O Si O Si Si O O Si O Si O O O O Si O O O O O Si O O O O Hf O O O O Hf O O Hf O Hf Hf O O O O O Hf O Hf O Hf O Hf Hf Hf O Hf O Hf O Hf O Hf O O Hf O O Hf O Hf O O O O O O Hf Hf Hf Hf O O O O Hf O O O O O O O O O Hf O O Nb Sn O O Sn O Sn Sn O Nb O O O O O O O O O Sn O Sn O O O", "tags": "1101011001111011100000001111101011110001110010010010100110011011100100011222211212221212111121121112121222112221121122111211122112222222111122121111111111111111111111111", "positions_angstrom": [[2.487, 5.677, 11.093], [0.073, 3.818, 13.072], [9.562, 9.841, 6.341], [10.492, 6.322, 10.899], [8.583, 8.67, 5.733], [2.87, 4.515, 12.165], [2.262, 1.65, 11.924], [3.155, 3.699, 7.896], [9.185, 4.072, 5.636], [6.789, 6.292, 13.405], [2.14, 0.143, 9.796], [1.386, 8.183, 9.493], [7.698, 7.743, 9.544], [2.905, 9.26, 7.629], [4.016, 8.808, 9.894], [6.859, 1.696, 10.356], [2.604, 9.214, 9.217], [1.441, 1.63, 7.332], [7.373, 2.01, 5.816], [2.531, 6.176, 7.346], [7.741, 3.559, 6.267], [5.068, 5.57, 7.626], [2.299, 7.861, 5.405], [6.284, 1.317, 8.087], [10.291, 0.444, 13.647], [1.556, 2.719, 9.64], [9.203, 8.294, 9.725], [4.104, 1.886, 10.01], [9.782, 1.442, 12.458], [8.574, 0.166, 7.358], [5.194, 9.052, 10.966], [7.752, 3.458, 7.923], [4.65, 8.15, 13.89], [6.818, 2.624, 8.993], [5.357, 1.57, 10.995], [9.267, 3.026, 12.556], [7.122, 0.737, 6.831], [2.515, 6.272, 5.728], [0.587, 4.054, 7.352], [0.18, 8.787, 11.811], [8.026, 2.973, 13.636], [3.485, 5.574, 9.782], [2.121, 0.061, 5.428], [1.067, 1.28, 5.763], [7.369, 4.791, 10.808], [4.037, 5.784, 5.252], [10.129, 0.573, 5.428], [2.464, 7.065, 11.897], [3.575, 5.255, 8.18], [0.416, 9.106, 6.853], [7.671, 6.185, 10.052], [7.108, 8.424, 6.432], [8.622, 3.795, 11.234], [5.492, 5.781, 6.065], [1.964, 9.177, 6.303], [6.607, 8.59, 10.372], [4.878, 8.26, 12.307], [1.657, 3.068, 8.068], [7.347, 8.009, 7.991], [2.515, 1.604, 10.352], [6.335, 3.985, 9.831], [6.373, 9.893, 6.272], [5.3, 6.632, 14.008], [7.521, 5.972, 14.885], [0.101, 7.932, 10.446], [0.985, 2.749, 5.054], [1.237, 5.369, 5.18], [1.012, 5.465, 10.323], [6.233, 7.219, 5.799], [6.572, 4.59, 5.739], [0.334, 4.105, 5.751], [9.406, 9.446, 18.076], [0.208, 7.172, 14.309], [2.436, 8.314, 21.795], [0.673, 3.38, 23.61], [4.185, 7.2, 22.082], [5.931, 5.793, 21.596], [0.637, 1.672, 19.939], [7.526, 0.772, 16.017], [7.69, 0.573, 23.547], [5.849, 0.269, 19.491], [4.181, 3.384, 23.608], [0.68, 0.571, 23.553], [4.179, 1.949, 22.083], [9.424, 4.028, 17.928], [0.685, 7.197, 22.088], [9.464, 5.555, 19.487], [7.677, 3.383, 23.606], [4.062, 1.646, 19.814], [7.732, 6.931, 19.964], [1.778, 1.361, 17.617], [9.494, 6.938, 17.99], [9.428, 4.533, 23.183], [9.392, 1.491, 17.854], [7.697, 2.886, 18.26], [2.424, 0.537, 21.598], [9.418, 0.292, 19.578], [6.664, 5.115, 12.292], [2.029, 0.474, 15.744], [2.427, 4.532, 23.183], [4.07, 8.013, 18.124], [5.929, 3.064, 21.788], [0.741, 8.266, 18.188], [4.178, 5.824, 23.549], [0.675, 1.946, 22.081], [4.192, 8.632, 23.61], [7.789, 8.146, 18.268], [0.639, 6.937, 19.956], [5.93, 4.534, 23.177], [7.685, 8.633, 23.608], [5.936, 8.317, 21.786], [5.991, 5.486, 19.499], [3.129, 8.434, 14.313], [9.428, 5.793, 21.602], [2.371, 5.461, 19.462], [6.332, 4.261, 17.504], [9.438, 9.785, 23.179], [9.439, 8.314, 21.794], [6.341, 6.741, 17.903], [3.98, 0.282, 16.214], [7.651, 4.336, 19.726], [0.69, 8.63, 23.615], [2.287, 6.881, 18.06], [9.309, 10.445, 16.266], [2.489, 0.267, 19.433], [7.681, 1.949, 22.077], [5.938, 9.782, 23.178], [4.263, 4.458, 19.34], [4.227, 9.606, 19.66], [5.933, 0.54, 21.596], [7.676, 5.825, 23.555], [7.685, 7.2, 22.082], [4.182, 0.573, 23.551], [2.426, 3.061, 21.798], [9.434, 0.54, 21.592], [2.422, 5.788, 21.6], [7.586, 9.653, 19.674], [0.736, 9.656, 19.685], [7.734, 7.487, 12.886], [8.17, 8.564, 16.133], [0.679, 5.822, 23.56], [2.437, 9.782, 23.183], [7.761, 1.706, 19.944], [9.427, 3.067, 21.79], [6.133, 2.925, 13.814], [4.048, 3.0, 17.736], [6.105, 1.498, 17.922], [5.898, 9.323, 17.679], [8.894, 7.829, 14.456], [0.619, 4.402, 19.847], [0.574, 2.925, 18.328], [1.486, 8.21, 13.204], [5.659, 9.112, 14.744], [5.816, 10.484, 16.048], [2.142, 4.068, 17.914], [10.424, 1.258, 15.096], [5.242, 2.65, 12.2], [0.652, 9.451, 16.286], [5.38, 4.195, 14.895], [4.28, 6.922, 19.843], [4.35, 6.917, 16.433], [5.233, 0.07, 11.512], [2.554, 9.345, 17.904], [5.858, 5.721, 16.139], [1.282, 10.245, 13.692], [1.925, 3.129, 13.148], [5.635, 1.406, 14.583], [2.436, 2.231, 14.78], [9.173, 9.842, 14.104]]}, "run_times": ["melt and quench of 2 cells with the learned potential PET-MAD, 64 runs (169 atoms): 3,264 to 5,570 s each on 4 vCPUs (AMD EPYC, Intel Xeon).", "r²SCAN relaxation, 126 runs (169 atoms): 157 to 1,310 s each on 16 vCPUs (AMD EPYC, Intel Xeon).", "HSE06 single point, 3 runs (169 atoms): 434 to 859 s each on 16 vCPUs (AMD EPYC, Intel Xeon)."]}